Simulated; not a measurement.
{"formula": "Er2CdS4", "space_group": "Fd-3m", "property": "formation and cohesive energy", "units": {"formation energy": "eV per atom"}, "notes": ["The measured volume is a single paper's, mostly at room temperature, and other papers' can differ from it by 1 or 2%.", "These energies are for 0 K, without zero-point motion, and without spin–orbit coupling unless their method names it.", "The starting structure is a measured one from the Crystallography Open Database, with 14 atoms in the primitive cell.", "Our PAW files hold the 4f electrons of Er in the core, as those of a trivalent ion, so its 4f moments and levels are left out unless a method treats that shell by name.", "A method without structure_from relaxed the crystal itself. Its time sums all of its runs on this crystal, with any search of magnetic orders. A method with structure_from starts from that ground state, whose runs its time leaves out, and so does one with relaxed_again_from, which then relaxes the crystal by its own method. Runs on elements and free atoms, which many crystals share, are mostly left out too. Machines differ, so like runs' times can differ severalfold. K-points are counted before symmetry."], "calculated": {"the local density approximation": [{"method": "LDA", "program": "our DFT code", "notes": ["Its PAW files were made for PBE, and in tests two programs' LDA formation energies typically differed by 0.01 eV per atom, and by 0.02 in oxides."], "values": {"formation energy": -1.72}, "volume_above_measured_percent": -4.3, "vCPU_hours": 0.17, "longest_run": "Our DFT code, LDA relaxation (14 atoms, 4×4×4 k-mesh, 5 steps): 47 s on 4 vCPUs (Intel Xeon)"}], "GGAs": [{"method": "BLYP", "program": "our DFT code", "values": {"formation energy": -1.779}, "volume_above_measured_percent": 8.2, "vCPU_hours": 0.12, "longest_run": "Our DFT code, BLYP relaxation (14 atoms, 3×3×3 k-mesh, 6 steps): 50 s on 4 vCPUs (Intel Xeon)"}, {"method": "PBE", "program": "VASP 6.6.1", "values": {"formation energy": -1.686}, "volume_above_measured_percent": 3.2}, {"method": "PBE", "program": "our DFT code", "values": {"formation energy": -1.692}, "volume_above_measured_percent": 3.2, "vCPU_hours": 0.11, "longest_run": "Our DFT code, PBE relaxation (14 atoms, 3×3×3 k-mesh, 5 steps): 40 s on 4 vCPUs (Intel Xeon)"}, {"method": "PBEsol", "program": "our DFT code", "values": {"formation energy": -1.698}, "volume_above_measured_percent": -1.3, "vCPU_hours": 0.15, "longest_run": "Our DFT code, PBEsol relaxation (14 atoms, 4×4×4 k-mesh, 5 steps): 49 s on 4 vCPUs (Intel Xeon)"}, {"method": "PBEsol", "program": "VASP 6.6.1", "values": {"formation energy": -1.692}, "volume_above_measured_percent": -1.3}, {"method": "revPBE", "program": "our DFT code", "values": {"formation energy": -1.647}, "volume_above_measured_percent": 5.8, "vCPU_hours": 0.13, "longest_run": "Our DFT code, revPBE relaxation (14 atoms, 3×3×3 k-mesh, 6 steps): 48 s on 4 vCPUs (Intel Xeon)"}, {"method": "RPBE", "program": "our DFT code", "values": {"formation energy": -1.645}, "volume_above_measured_percent": 6.8, "vCPU_hours": 0.14, "longest_run": "Our DFT code, RPBE relaxation (14 atoms, 3×3×3 k-mesh, 6 steps): 52 s on 4 vCPUs (Intel Xeon)"}], "GGAs with dispersion forces": [{"method": "BEEF-vdW", "program": "VASP 6.6.1", "values": {"formation energy": -1.722}, "volume_above_measured_percent": 4.4}, {"method": "optB86b-vdW", "program": "VASP 6.6.1", "values": {"formation energy": -1.75}, "volume_above_measured_percent": 0.7}, {"method": "optB88-vdW", "program": "VASP 6.6.1", "values": {"formation energy": -1.803}, "volume_above_measured_percent": 2.1}, {"method": "PBE+D3", "program": "our DFT code", "values": {"formation energy": -1.73}, "volume_above_measured_percent": -0.2, "vCPU_hours": 0.12, "longest_run": "Our DFT code, PBE+D3 relaxation (14 atoms, 3×3×3 k-mesh, 5 steps): 37 s on 4 vCPUs (Intel Xeon)"}, {"method": "rev-vdW-DF2", "program": "VASP 6.6.1", "values": {"formation energy": -1.75}, "volume_above_measured_percent": 0.9}, {"method": "revPBE+D3", "program": "our DFT code", "values": {"formation energy": -1.743}, "volume_above_measured_percent": -1.0, "vCPU_hours": 0.12, "longest_run": "Our DFT code, revPBE+D3 relaxation (14 atoms, 3×3×3 k-mesh, 5 steps): 40 s on 4 vCPUs (Intel Xeon)"}, {"method": "rVV10", "program": "VASP 6.6.1", "values": {"formation energy": -1.739}, "volume_above_measured_percent": 3.9}, {"method": "vdW-DF-cx", "program": "VASP 6.6.1", "values": {"formation energy": -1.729}, "volume_above_measured_percent": -0.4}, {"method": "vdW-DF2", "program": "VASP 6.6.1", "values": {"formation energy": -1.841}, "volume_above_measured_percent": 9.3}, {"method": "vdW-DF3-opt2", "program": "VASP 6.6.1", "values": {"formation energy": -1.75}, "volume_above_measured_percent": 0.4}], "meta-GGAs": [{"method": "LAK", "program": "VASP 6.6.1", "values": {"formation energy": -1.984}, "volume_above_measured_percent": 4.4}, {"method": "MS2", "program": "VASP 6.6.1", "values": {"formation energy": -1.774}, "volume_above_measured_percent": 0.5}, {"method": "OFR2", "program": "VASP 6.6.1", "notes": ["In our tests this functional took one or more elements, which it isn't run on, to energies that seem too low by over 0.1 eV per atom. A compound could do the same."], "values": {"formation energy": -1.808}, "volume_above_measured_percent": -0.8}, {"method": "revTPSS", "program": "VASP 6.6.1", "notes": ["In our tests this functional took one or more elements, which it isn't run on, to energies that seem too low by over 0.1 eV per atom. A compound could do the same."], "values": {"formation energy": -1.709}, "volume_above_measured_percent": 1.8}, {"method": "r²SCAN+D3", "program": "our DFT code", "values": {"formation energy": -1.97}, "volume_above_measured_percent": 0.1, "vCPU_hours": 0.12, "longest_run": "Our DFT code, r²SCAN+D3 single point (14 atoms, 3×3×3 k-mesh, spin-polarised): 25 s on 4 vCPUs (Intel Xeon)"}, {"method": "SCAN", "program": "VASP 6.6.1", "values": {"formation energy": -1.926}, "volume_above_measured_percent": 0.2}], "hybrid functionals": [{"method": "HSE06+D3", "program": "our DFT code", "values": {"formation energy": -1.927}, "volume_above_measured_percent": -2.1, "vCPU_hours": 0.53, "longest_run": "Our DFT code, HSE06+D3 relaxation (14 atoms, 16 k-points, 5 steps): 78 s on 16 vCPUs (AMD EPYC)"}, {"method": "r²SCAN0", "program": "our DFT code", "values": {"formation energy": -2.058}, "volume_above_measured_percent": 0.9, "vCPU_hours": 0.78, "longest_run": "Our DFT code, r²SCAN0 relaxation (14 atoms, 16 k-points, 4 steps): 2.2 min on 16 vCPUs (Intel Xeon)"}]}, "without_a_value": [{"methods": ["HSE06 in VASP"], "why": "Our set-up doesn't run it."}, {"methods": ["AM05 in VASP"], "why": "It ran, and gave no value of this that we count. Its report says: Elemental S couldn't be calculated in AM05, so there is no formation energy."}, {"methods": ["r²SCAN in ABINIT"], "why": "Our set-up doesn't run it."}, {"methods": ["r²SCAN-L in VASP"], "why": "Our set-up doesn't run it."}]}